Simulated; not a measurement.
{"title": "Dissociative adsorption, on bare α-quartz SiO₂(0001), closed by siloxane bridges: HfCl₄ dissociates at its bond to Cl", "sort": "dissociative adsorption", "process": "Steps of this sort occur in chemical vapour and atomic layer deposition. These molecules and this surface are one of many combinations that were calculated for comparison, and need not be a working process.", "equation": "HfCl₄ → HfCl₃* + Cl*", "notation": "A star marks what is bound to the surface.", "surface": "bare α-quartz SiO₂(0001), closed by siloxane bridges", "molecules": ["HfCl₄, hafnium tetrachloride"], "series": [{"series": "on several surfaces: HfCl₄ dissociates at its bond to Cl", "what_changes": "the surface", "here": "bare α-quartz SiO₂(0001), closed by siloxane bridges"}, {"series": "on bare α-quartz SiO₂(0001), closed by siloxane bridges: MCl₄ dissociates at its bond to Cl", "what_changes": "the central atom M", "here": "Hf"}, {"series": "on bare α-quartz SiO₂(0001), closed by siloxane bridges: HfL₄ dissociates at its bond to L", "what_changes": "the ligand L", "here": "Cl"}], "method": {"slab": "The slab was cut from the bulk crystal, with five planes of Si. Its lowest layers are held at the bulk's places, and their cut bonds are capped with OH. Its top was annealed with the learned potential PET-MAD-S 1.6, and r²SCAN+rVV10 then chose among several forms. The cell has r²SCAN+rVV10's own lattice constants. Its highest filled level lies at its back. For this record DFT relaxed all but the 56 held atoms of the slab's 126 (Si₃₅H₁₄O₇₇), in a periodic cell of 12.88 by 12.88 Å at 120° (1.44 nm²) that is 27.5 Å high.", "dft": "Plane-wave PAW DFT in our DFT code, with a cutoff of 540 eV (around which the plane waves fade out), the Γ point alone, Gaussian smearing of 0.01 eV and a dipole correction. Each gas is one molecule in a box, at the same cutoff. Structures were converged on r²SCAN+rVV10's own forces, to 0.03 eV/Å unless a doubt says otherwise, by our optimiser, in which a learned potential only chooses the next point. Each energy is then a single point with a search for lower electronic states, magnetic ones included. The values in HSE06-D3(BJ), rev-vdW-DF2, RPBE and ωB97M-V are such single points on r²SCAN+rVV10's structures, and not those methods' own minima or saddles. RPBE has no dispersion term, so can put a state that dispersion binds, as it does a large adsorbed molecule, far too high.", "search": "Paths were searched with the potential PET-MAD (PET-MAD-S 1.6, learned from r²SCAN without spin), with D3(BJ) added. From 4 choices of reacting atoms it relaxed 261 poses with the bonds half made, tried to climb from 41 of them to saddles, and drove the bonds from 20 other starts, and found 53 paths, repeats included. A second learned potential made 147 further searches for saddles and relaxed 200 poses of the adsorbed gas. The path that is given began as the second potential's proposal. 5 of the lowest paths were then tried in DFT. The record gives one that runs downhill from the gas if there is one, and otherwise the lowest, preferring those without side reactions. Each saddle has a negative curvature in DFT, and was followed down on both sides. A lower path, or another reaction altogether, may exist. Any barrier between the gas and the path's start wasn't searched for in DFT.", "zero_point_terms": "They are harmonic, from the vibrations of 11 atoms at and around the reacting bonds, with all the others held. Each is for r²SCAN+rVV10's own states, and needn't suit a method whose value is between others.", "warnings": "The optimiser's points go through the program's interface for dynamics, which can warn of a trajectory's energy whenever the search jumps to an unrelated structure. A real change of electronic state at a given structure shows against its single point, and is then listed as a doubt."}, "known_errors": ["This sort of step missed our check against measurements. Against 2 measured activation energies of water's and methanol's sticking on Si(001), with zero-point terms added, r²SCAN+rVV10 was off by 0.45 eV on average (123% of their mean size), and too low in each. On the same structures the error was 0.27 eV (74%) in HSE06-D3(BJ), 0.33 eV (92%) in rev-vdW-DF2, 0.15 eV (40%) in RPBE. An apparent activation energy of sticking is only a rough measure of the saddle's energy from the gas. No precursor was checked.", "In 97 random steps of this kind, searched with one potential, a second search with twice the tries found a path more than 0.1 eV lower, or one with no barrier, in 16, where barriers averaged 0.9 eV. Three slower ones hadn't ended, and neither search can find a mechanism that wasn't among its routes.", "On our structures, mostly of non-metals, VASP's single points repeated 133 of r²SCAN+rVV10's barriers to 0.008 eV on average (1% of their mean size), and 159 reaction energies to 0.012 eV (1%). A finer k-mesh moved such values by under 0.01 eV on average (under 1%), and by 0.17 eV at most.", "Energies are electronic ones, extrapolated to no smearing, with no zero-point, thermal or entropy terms and no spin–orbit coupling. They hold for this slab and coverage, and the slab's size wasn't varied for this case."], "doubts": ["This face is a dense and perfect network, which holds both Si atoms of an opened bridge close together. So a high energy here is probably mostly strain, and says little about an amorphous film's siloxane bridges.", "Some of these results are doubtful; see the notes after them."], "reacting_bonds": {"site_and_mechanism": "with the molecule's Hf brought to an O atom bonded to two Si, and its Cl to a Si atom bonded to four O, across the bond between those", "bonds_to_form": ["Hf127–O81", "Cl129–Si69"], "bonds_to_break": ["Hf127–Cl129", "O81–Si69"]}, "outcome": "One saddle was found on the path.", "values": [{"quantity": "barrier", "definition": "The energy of the saddle less that of the path's start.", "eV": {"r²SCAN+rVV10": 4.04, "HSE06-D3(BJ)": 3.99, "rev-vdW-DF2": 3.93, "RPBE": 4.36, "ωB97M-V": 3.98}, "agreement": "The slab's 4 methods with dispersion span 0.11 eV, or 3% of r²SCAN+rVV10's value.", "zero_point_term_to_add_eV": {"r²SCAN+rVV10": -0.02}}, {"quantity": "saddle's energy from the gas", "definition": "The energy of the saddle less that of the reactants apart. It's negative where the saddle lies below the gas's level.", "eV": {"r²SCAN+rVV10": 3.64, "HSE06-D3(BJ)": 3.43, "rev-vdW-DF2": 3.6, "RPBE": 4.6, "ωB97M-V": 3.53}, "agreement": "The slab's 4 methods with dispersion agree on the sign, and span 0.21 eV, or 6% of r²SCAN+rVV10's value. RPBE, without dispersion, has the same sign as r²SCAN+rVV10.", "zero_point_term_to_add_eV": {"r²SCAN+rVV10": -0.01}}, {"quantity": "reverse barrier", "definition": "The energy of the saddle less that of the path's end.", "eV": {"r²SCAN+rVV10": 0.56, "HSE06-D3(BJ)": 0.55, "rev-vdW-DF2": 0.57, "RPBE": 0.6, "ωB97M-V": 0.52}, "agreement": "The slab's 4 methods with dispersion span 0.05 eV, or 9% of r²SCAN+rVV10's value.", "zero_point_term_to_add_eV": {"r²SCAN+rVV10": 0.01}}, {"quantity": "largest rise", "definition": "Each method's own largest rise from one state to a later one, between the reactants and the products, among the states that it calculated. In r²SCAN+rVV10 it's from the path's start to the saddle.", "eV": {"r²SCAN+rVV10": 4.04, "HSE06-D3(BJ)": 3.99, "rev-vdW-DF2": 3.93, "RPBE": 4.6, "ωB97M-V": 3.98}, "agreement": "The slab's 4 methods with dispersion span 0.11 eV, or 3% of r²SCAN+rVV10's value.", "zero_point_term_to_add_eV": {"r²SCAN+rVV10": -0.02}}, {"quantity": "adsorption energy", "definition": "The energy of the path's start less that of the reactants apart. It's negative where the gas binds, before it reacts. Only places near the reacting sites were searched.", "eV": {"r²SCAN+rVV10": -0.39, "HSE06-D3(BJ)": -0.56, "rev-vdW-DF2": -0.33, "RPBE": 0.24, "ωB97M-V": -0.44}, "agreement": "The slab's 4 methods with dispersion agree on the sign, and span 0.23 eV, or 59% of r²SCAN+rVV10's value. RPBE, without dispersion, has the opposite sign to r²SCAN+rVV10.", "zero_point_term_to_add_eV": {"r²SCAN+rVV10": 0.01}}, {"quantity": "reaction energy", "definition": "The energy of the path's end less that of the reactants apart. It's negative where the step releases energy. The product is the minimum in which this path ends, and may not be the lowest.", "eV": null}, {"quantity": "reaction energy to the lowest product found", "definition": "The same equation's energy, to the lowest product of a separate search over sites and conformers, which a learned potential proposed and DFT relaxed. No path to that product was calculated. Its route or site, before it relaxed: with the molecule's Hf brought to an O atom bonded to two Si, and its Cl to a Si atom bonded to four O, across the bond between those. In it Si69 is bonded to O125, O76, O60 and Cl128; O81 is bonded to Si88 and Hf127; Hf127 is bonded to O81, Cl129, Cl131, Cl130, O122 and O80; Cl128 is bonded to Si69. It's the lower of the two in r²SCAN+rVV10, but in rev-vdW-DF2 and RPBE the product of the plain reaction energy lies lower.", "eV": null}], "rate_constants": {"about": "log₁₀ of rates in s⁻¹ over one saddle at one site, by harmonic transition-state theory. Each takes its method's energies, and r²SCAN+rVV10's quantum vibrations of the atoms that the zero-point terms cover, with those under 50 cm⁻¹ raised to that. The spread is that of the methods with dispersion. It isn't the whole error, since tunnelling, other paths, anharmonic motion and the other atoms' entropy are left out. None is given where a barrier is too low for the theory, or from a molecule that the method binds by under 3kT. They haven't been checked against measurements, and aren't rates of growth or etching.", "tables": [{"of": "From the gas over the saddle. It's for a free site and an ideal gas at 1 Torr, and holds while adsorbed molecules mostly desorb again. None is given where they would mostly fill the site.", "rates": [{"celsius": 100, "log10_per_second": {"r²SCAN+rVV10": -49.4, "HSE06-D3(BJ)": -46.6, "rev-vdW-DF2": -48.8, "RPBE": -62.3, "ωB97M-V": -47.9}, "spread_in_decades": 2.8}, {"celsius": 200, "log10_per_second": {"r²SCAN+rVV10": -38.8, "HSE06-D3(BJ)": -36.6, "rev-vdW-DF2": -38.3, "RPBE": -49.1, "ωB97M-V": -37.7}, "spread_in_decades": 2.2}, {"celsius": 300, "log10_per_second": {"r²SCAN+rVV10": -31.9, "HSE06-D3(BJ)": -30.1, "rev-vdW-DF2": -31.5, "RPBE": -40.4, "ωB97M-V": -31.0}, "spread_in_decades": 1.8}, {"celsius": 400, "log10_per_second": {"r²SCAN+rVV10": -27.1, "HSE06-D3(BJ)": -25.5, "rev-vdW-DF2": -26.7, "RPBE": -34.2, "ωB97M-V": -26.2}, "spread_in_decades": 1.6}]}, {"of": "From the path's start over the saddle. The molecule can desorb instead, so this doesn't rank gases by how readily they react.", "rates": [{"celsius": 100, "log10_per_second": {"r²SCAN+rVV10": -42.4, "HSE06-D3(BJ)": -41.8, "rev-vdW-DF2": -41.0, "RPBE": null, "ωB97M-V": -41.6}, "spread_in_decades": 1.4}, {"celsius": 200, "log10_per_second": {"r²SCAN+rVV10": -31.0, "HSE06-D3(BJ)": -30.5, "rev-vdW-DF2": -29.8, "RPBE": null, "ωB97M-V": -30.3}, "spread_in_decades": 1.2}, {"celsius": 300, "log10_per_second": {"r²SCAN+rVV10": -23.5, "HSE06-D3(BJ)": -23.1, "rev-vdW-DF2": -22.6, "RPBE": null, "ωB97M-V": -23.0}, "spread_in_decades": 0.9}, {"celsius": 400, "log10_per_second": {"r²SCAN+rVV10": -18.2, "HSE06-D3(BJ)": -17.9, "rev-vdW-DF2": -17.4, "RPBE": null, "ωB97M-V": -17.8}, "spread_in_decades": 0.8}]}, {"of": "Backwards from the path's end over the saddle.", "rates": [{"celsius": 100, "log10_per_second": {"r²SCAN+rVV10": 4.7, "HSE06-D3(BJ)": 4.9, "rev-vdW-DF2": 4.6, "RPBE": 4.2, "ωB97M-V": 5.3}, "spread_in_decades": 0.7}, {"celsius": 200, "log10_per_second": {"r²SCAN+rVV10": 6.3, "HSE06-D3(BJ)": 6.5, "rev-vdW-DF2": 6.2, "RPBE": 6.0, "ωB97M-V": 6.8}, "spread_in_decades": 0.6}, {"celsius": 300, "log10_per_second": {"r²SCAN+rVV10": 7.4, "HSE06-D3(BJ)": 7.5, "rev-vdW-DF2": 7.3, "RPBE": 7.1, "ωB97M-V": 7.8}, "spread_in_decades": 0.5}, {"celsius": 400, "log10_per_second": {"r²SCAN+rVV10": 8.1, "HSE06-D3(BJ)": 8.2, "rev-vdW-DF2": 8.1, "RPBE": 7.9, "ωB97M-V": 8.5}, "spread_in_decades": 0.4}]}]}, "notes": ["The first search's path had its top at +3.64 eV from the reactants apart in r²SCAN+rVV10, and a saddle at which none of the step's bonds was clearly changing. So the search was repeated from another seed. That gave a path whose saddles and end reach +3.49 eV, and whose last energy, with any further reactions, is +3.47 eV. It was less sound or not clearly better, so this record gives the first. The first's last energy is +3.08 eV."], "states": {"about": "All of these are r²SCAN+rVV10's, unless a key names another method. An atom's number is its place in the cell, and a bonded neighbour is any atom within about 1.3 times the sum of the covalent radii, which at a saddle can be a mere contact. Energies count from the surface before the step, with any arriving gas far away. An imaginary wavenumber is from DFT's curvature along a direction that the optimiser's model gave, so its size is a lower limit. A slab's gap and edges are those of the whole thin slab at its k-points, surface states and underside included, so they aren't the material's own. Where a molecule has no bound empty level, its LUMO is a state of its box. The dipole is the whole cell's, and is positive where its positive end is on top.", "in_order": [{"state": "the surface before the step", "is": "a minimum", "lengths_Å": {"O81–Si69": 1.61}, "bonded_neighbours_Å": {"Si69": "O76 1.60, O125 1.61, O81 1.61, O60 1.62", "O81": "Si69 1.61, Si88 1.61"}, "bader_charges_e": {"Si69": 3.35, "O81": -1.67}, "gap_eV": {"r²SCAN+rVV10": 6.53, "HSE06-D3(BJ)": 7.72}, "band_edges_from_the_vacuum_eV": {"r²SCAN+rVV10": {"highest_filled": -8.78, "lowest_empty": -2.26}, "HSE06-D3(BJ)": {"highest_filled": -9.71, "lowest_empty": -1.99}}, "dipole_e_Å": -0.36}, {"state": "the arriving gas", "is": "a molecule of HfCl₄", "lengths_Å": {"Hf127–Cl129": 2.3}, "bonded_neighbours_Å": {"Hf127": "Cl129 2.30, Cl128 2.30, Cl130 2.30, Cl131 2.30", "Cl129": "Hf127 2.30"}, "bader_charges_e": {"Hf127": 2.39, "Cl129": -0.6}, "homo_lumo_gap_eV": {"r²SCAN+rVV10": 5.88, "HSE06-D3(BJ)": 6.82}}, {"state": "the path's start", "is": "a minimum", "energy_eV": -0.39, "lengths_Å": {"Hf127–O81": 3.6, "Cl129–Si69": 3.65, "Hf127–Cl129": 2.31, "O81–Si69": 1.62}, "bonded_neighbours_Å": {"Si69": "O76 1.60, O125 1.61, O81 1.62, O60 1.62", "O81": "Si69 1.62, Si88 1.62", "Hf127": "Cl128 2.30, Cl131 2.30, Cl130 2.30, Cl129 2.31", "Cl129": "Hf127 2.31"}, "bader_charges_e": {"Si69": 3.35, "O81": -1.68, "Hf127": 2.4, "Cl129": -0.6, "sum over the atoms from the gas": 0.02}, "gap_eV": {"r²SCAN+rVV10": 5.81, "HSE06-D3(BJ)": 6.76}, "dipole_e_Å": -0.41}, {"state": "the saddle", "is": "a saddle", "energy_eV": 3.64, "lengths_Å": {"Hf127–O81": 1.9, "Cl129–Si69": 2.02, "Hf127–Cl129": 3.65, "O81–Si69": 3.8}, "angles_deg": {"Cl129–Hf127–O81": 43, "Si69–O81–Hf127": 129, "Hf127–Cl129–Si69": 131, "O81–Si69–Cl129": 41}, "imaginary_wavenumber_per_cm": 37, "bonded_neighbours_Å": {"Si69": "O125 1.61, O76 1.62, O60 1.62, Cl129 2.02", "O81": "Si88 1.63, Hf127 1.90", "Hf127": "O81 1.90, Cl131 2.31, Cl130 2.31, Cl128 2.31", "Cl129": "Si69 2.02"}, "bader_charges_e": {"Si69": 3.27, "O81": -1.46, "Hf127": 2.47, "Cl129": -0.76, "sum over the atoms from the gas": -0.13}, "gap_eV": {"r²SCAN+rVV10": 5.51, "HSE06-D3(BJ)": 6.55}, "dipole_e_Å": -0.5}, {"state": "the path's end", "is": "a minimum", "energy_eV": 3.08, "lengths_Å": {"Hf127–O81": 1.87, "Cl129–Si69": 2.08, "Hf127–Cl129": 4.26, "O81–Si69": 4.0}, "bonded_neighbours_Å": {"Si69": "O60 1.59, O76 1.59, O125 1.60, Cl129 2.08", "O81": "Si88 1.71, Hf127 1.87", "Hf127": "O81 1.87, Cl128 2.32, Cl131 2.32, Cl130 2.33", "Cl129": "Si69 2.08, Si88 2.27"}, "bader_charges_e": {"Si69": 3.28, "O81": -1.41, "Hf127": 2.46, "Cl129": -0.78, "sum over the atoms from the gas": -0.2}, "gap_eV": {"r²SCAN+rVV10": 5.64, "HSE06-D3(BJ)": 6.66}, "dipole_e_Å": -0.66, "other_bonds_since_the_reactants": "Si88–Cl129 formed"}]}, "structures": {"about": "Positions in Å of the reacting groups and the atoms that hold them, with the vacuum along +z. The slab is periodic in its plane, so two bonded atoms may be printed a cell apart. The minima and saddles are r²SCAN+rVV10's.", "the path's start": "O60 6.78 5.02 11.69; Si69 6.92 5.09 13.31; O76 7.95 6.25 13.69; O81 5.47 5.37 13.96; Si88 4.19 4.62 13.30; O125 7.44 3.67 13.85; Hf127 5.38 5.60 17.54; Cl128 5.35 5.70 19.84; Cl129 7.58 5.37 16.89; Cl130 4.12 3.79 16.90; Cl131 4.49 7.56 16.73", "the saddle": "O60 6.86 5.10 11.83; Si69 7.28 5.17 13.40; O76 8.45 6.28 13.36; O81 3.81 4.97 14.95; Si88 3.77 4.47 13.39; O125 7.53 3.64 13.85; Hf127 3.32 4.57 16.74; Cl128 4.45 6.00 18.16; Cl129 6.28 5.84 15.03; Cl130 3.84 2.35 17.11; Cl131 1.03 4.89 16.93", "the path's end": "O60 6.91 5.09 11.64; Si69 7.21 5.20 13.20; O76 8.28 6.34 13.53; O81 4.04 4.05 15.34; Si88 4.11 4.37 13.67; O125 7.54 3.78 13.86; Hf127 3.19 3.56 16.95; Cl128 4.38 4.58 18.66; Cl129 5.63 5.90 14.36; Cl130 3.27 1.24 17.11; Cl131 1.00 4.32 16.89"}, "notes_on_the_results": {"doubts": ["At the saddle none of the step's own bonds is clearly forming or breaking: each is either well beyond a bond's length or little changed by the unstable mode, in which Cl129 moves most. So it's either a very loose saddle or that of another motion on the way, such as a group's turning. Values that rest on it are this path's, and a better path may lie lower."]}, "run_times": ["search for the step's paths with the learned potential PET-MAD and D3(BJ), 2 runs (131 atoms): 4,795 to 7,587 s each on 16 vCPUs (AMD EPYC).", "first guesses at the step's saddles with the learned potential PET-MAD and D3(BJ), 2 runs (131 atoms): 575 to 642 s each on 16 vCPUs (AMD EPYC).", "searches for saddles and their ends with a learned potential, and not DFT, 6 runs (131 atoms): 16 to 183 s each on one shared H100.", "turning groups about their bonds, with no energies, 2 runs: 2 s each on 4 vCPUs (AMD EPYC, Intel Xeon).", "relaxations with a learned potential, and not DFT, 3 runs (131 atoms): 8 to 31 s each on one shared H100.", "checks of the proposed structures with the learned potential PET-MAD and D3(BJ), 3 runs (131 atoms): 26 to 141 s each on 8 vCPUs (AMD EPYC).", "r²SCAN+rVV10 relaxation in our DFT code, with the learned potential PET-MAD choosing the steps, 10 runs (126 to 131 atoms): 57 to 230 s each on 16 vCPUs (AMD EPYC).", "r²SCAN+rVV10 single point in our DFT code, with a search for lower electronic states, 16 runs (126 to 131 atoms): 65 to 175 s each on 16 vCPUs (AMD EPYC, Intel Xeon).", "r²SCAN+rVV10 relaxation of a molecule in our DFT code, with the learned potential PET-MAD choosing the steps (5 atoms): 17 s on 8 vCPUs (AMD EPYC).", "r²SCAN+rVV10 single point of a molecule in our DFT code, with a search for lower electronic states (5 atoms): 31 s on 8 vCPUs (AMD EPYC).", "r²SCAN+rVV10 search for saddles and their ends in our DFT code, with the learned potential PET-MAD choosing the steps, 2 runs (131 atoms): 1,128 to 2,505 s each on 16 vCPUs (AMD EPYC, Intel Xeon).", "search for the lowest product with the learned potential PET-MAD and D3(BJ) (131 atoms): 322 s on 16 vCPUs (Intel Xeon).", "rev-vdW-DF2 single point in our DFT code, with a search for lower electronic states, 2 runs (126 to 131 atoms): 57 to 62 s each on 16 vCPUs (AMD EPYC).", "RPBE single point in our DFT code, with a search for lower electronic states, 2 runs (126 to 131 atoms): 35 to 42 s each on 16 vCPUs (AMD EPYC).", "HSE06-D3(BJ) single point in our DFT code, with a search for lower electronic states, 2 runs (126 to 131 atoms): 14 to 20 s each on one H200.", "ωB97M-V single point in our DFT code, with a search for lower electronic states, 2 runs (126 to 131 atoms): 36 to 47 s each on one H200.", "rev-vdW-DF2 single point of a molecule in our DFT code, with a search for lower electronic states (5 atoms): 22 s on 8 vCPUs (AMD EPYC).", "RPBE single point of a molecule in our DFT code, with a search for lower electronic states (5 atoms): 8 s on 8 vCPUs (AMD EPYC).", "HSE06-D3(BJ) single point of a molecule in our DFT code, with a search for lower electronic states (5 atoms): 24 s on 8 vCPUs (AMD EPYC).", "ωB97M-V single point of a molecule in our DFT code, with a search for lower electronic states (5 atoms): 49 s on 8 vCPUs (AMD EPYC).", "rev-vdW-DF2 single points on 3 structures in our DFT code, with a search for lower electronic states, 2 runs (131 atoms): 165 to 189 s each on 16 vCPUs (AMD EPYC).", "RPBE single points on 3 structures in our DFT code, with a search for lower electronic states, 2 runs (131 atoms): 104 to 122 s each on 16 vCPUs (AMD EPYC).", "HSE06-D3(BJ) single points on 3 structures in our DFT code, with a search for lower electronic states, 2 runs (131 atoms): 42 to 47 s each on one H200.", "ωB97M-V single points on 3 structures in our DFT code, with a search for lower electronic states, 2 runs (131 atoms): 116 to 142 s each on one H200.", "r²SCAN+rVV10 force constants by finite differences in our DFT code, 8 runs (126 to 131 atoms): 335 to 812 s each on 16 vCPUs (AMD EPYC).", "r²SCAN+rVV10 force constants by finite differences in our DFT code (5 atoms): 82 s on 8 vCPUs (AMD EPYC)."]}